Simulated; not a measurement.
{"formula": "BiSb4S8", "space_group": "F-43m", "property": "optical response and colour of a metal", "method": {"name": "r²SCAN+rVV10", "program": "dft", "known_error": "In our tests on 21 metals, its reflectance near 633 nm missed the measured one by 4 percentage points in the median, but by 19 to 28 in copper, TiN and AuAl₂, and in an earlier test by 38 in VN."}, "notes": ["The spectrum is that of independent particles, without local fields or spin–orbit coupling. The free electrons' damping isn't calculated, but taken as 0.1 eV. The transitions between bands are smeared by 0.1 eV, and their lifetimes, which would smooth peaks and dips, are left out.", "A reflectance is a flat surface's at normal incidence, and the colour is that of its mirror reflection in daylight. They and ε are means over polarisations. The film is free-standing and has that mean ε, and the sunlight is AM1.5G. The sphere is far smaller than the wavelength, and a value for a range is a mean over photon energy. The dip is the lowest clear local minimum from 390 to 750 nm, and its place is only rough.", "The lowest plasmon is taken as the first energy at which ε₁ rises through zero with an ε₂ under 2, or under 5 if that zero is sharp. The strongest peak of energy loss can lie far higher."], "values": {"unscreened_plasma_energy_of_free_electrons_eV": 1.08, "lowest_plasmon_eV": 0.64, "interband_onset_eV": null, "width_of_clear_window_above_plasmon_eV": 0.0, "reflectance_percent": {"450 nm": 41, "550 nm": 40, "633 nm": 36, "650 nm": 35}, "permittivity_at_633_nm": {"ε1": 15, "ε2": 4.4}, "dip_in_reflectance": {"wavelength_nm": 410, "reflectance_percent": 31}, "interband_ε2": {"0.5 eV": 11, "0.75 eV": 1.4, "1 eV": 0.94, "1.25 eV": 0.46, "1.5 eV": 0.07, "2 eV": 4.5, "3 eV": 6.9, "5 eV": 13}, "colour_CIELAB": {"L*": 68, "a*": -3, "b*": -1, "C*": 4}, "sunlight_absorbed_by_an_opaque_piece_percent": 67, "daylight_through_a_10_nm_film_percent": 39, "absorption_of_a_small_sphere_in_water_um2_per_um3": {"400 to 700 nm": 7.1, "700 to 1350 nm": 0.54}, "mean_interband_ε2_from_800_to_2500_nm": 1.5}, "structure": {"cell": {"a": 11.334}, "sites": [["Bi", "4a", 0, 0, 0], ["Sb", "16e", 0.3826, 0.3826, 0.3826], ["S", "16e", 0.1335, 0.1335, 0.1335], ["S", "16e", 0.6159, 0.6159, 0.6159]], "relaxed_in": "r²SCAN+rVV10", "starting_structure": "a calculated one from the Alexandria database"}, "ground_state": {"method": "r²SCAN+rVV10", "program": "dft", "energy_above_hull_meV_per_atom": 155, "magnetic_order": "none"}, "notes_on_the_results": {"notes": ["The mean ε₁ first rises through zero at 0.13 eV, but with an ε₂ of 70 that is too damped to count as a plasmon. The lowest zero that is sharp, or has little loss, is the plasmon at 0.64 eV.", "Up to 8 eV, the mean ε₂ of the transitions between bands has local peaks of 12 at 2.7 eV, 18 at 4.0 eV and 15 at 5.1 eV. It is already over 1 at 0.3 eV, the lowest energy that is looked at, so no onset is given. But it falls under 1 higher up. Counting only energies below 5 eV, it stays there longest from 0.97 eV, and that stretch ends at 1.66 eV. It is over 1 at the plasmon, so no clear window, in which it would stay under 1, opens there.", "Between 0.5 and 5 eV, a small sphere of it in water absorbs with its most prominent peak at 0.60 eV, where its cross-section for each volume is 16 μm² per μm³ and ε is −2.5 + 3.6i. By 5 eV that cross-section has risen further, to 35. The sphere's plasmon needs ε₁ near −3.5 and a small ε₂.", "The remaining notes are on the crystal's structure and ground state.", "The ground state's Fermi level lies about 0.1 eV below a gap of about 1.5 eV, with 1 hole between them for every 13 atoms."]}, "run_times": {"this_property": ["r²SCAN+rVV10 single point with independent-particle optics (13 atoms, 6×6×6 k-mesh, 99 empty bands): 15 min on 4 vCPUs (AMD EPYC)."]}}